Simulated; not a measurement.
{"formula": "BiMg2ScO6", "space_group": "R3", "property": "Pockels effect", "method": {"name": "r²SCAN perturbation theory for χ⁽²⁾, the Raman tensors, the Born charges and the vibrations at Γ, in a clamped cell at 0 K and at low optical frequency", "program": "The DFT code, with our own scripts for combining those by Veithen, Gonze and Ghosez's formula", "known_error": "In our tests on ten bulk crystals with gaps over 1.5 eV in r²SCAN, a main entry was typically 16% from the measured one and 0.6 to 1.3 times it, but three or four times off against films of AlN and GaN, and other entries were rougher."}, "notes": ["r is in Voigt's notation, with x along a and z along c. Symmetry gives the entries that aren't listed, and all change sign in the inverted crystal.", "Each largest value is over all polarisations of the light and directions of the field. The field's sense, which isn't given, is the one that makes r positive, and its parts' signs follow that.", "A field E changes the refractive index n by −n³rE/2.", "Where a cation has a lone pair, as Pb, Bi and Sn can, r²SCAN can greatly overstate the polar distortion, as it did in PbTiO₃ and Sn₂P₂S₆.", "The tests that give the known error had no compound of Bi.", "The values leave out spin–orbit coupling.", "The remaining notes are on the crystal's structure and ground state.", "The gap in r²SCAN is typically 20 to 30% too narrow, by our tests."], "values": {"largest_r_pm_per_V": 4.56, "largest_n3r_pm_per_V": 42.1, "largest_n3r_over_the_permittivity_along_the_field_pm_per_V": 3.0, "of_the_largest_r": {"light_polarised": "at θ = 86° from z and φ = −23° from x", "field": "at θ = 37° from z and φ = −47° from x", "electrons_part_pm_per_V": 1.58, "ions_part_pm_per_V": 2.98, "clamped_permittivity_along_the_field": 14.2, "vibrations_that_give_most": [{"frequency_cm-1": 262, "part_pm_per_V": 2.11, "kinetic_energy": "43% on O, 43% on Sc and 11% on Mg"}, {"frequency_cm-1": 303, "part_pm_per_V": 1.3, "kinetic_energy": "68% on Mg and 30% on O"}, {"frequency_cm-1": 496, "part_pm_per_V": -0.83, "kinetic_energy": "95% on O"}]}, "of_the_largest_n3r_over_the_permittivity": {"light_polarised": "at θ = 84° from z and φ = −24° from x", "field": "at θ = 47° from z and φ = −46° from x", "refractive_index": 2.098, "r_pm_per_V": 4.5, "electrons_part_pm_per_V": 1.74, "ions_part_pm_per_V": 2.77, "clamped_permittivity_along_the_field": 13.9, "vibrations_that_give_most": [{"frequency_cm-1": 262, "part_pm_per_V": 1.81, "kinetic_energy": "43% on O, 43% on Sc and 11% on Mg"}, {"frequency_cm-1": 303, "part_pm_per_V": 1.12, "kinetic_energy": "68% on Mg and 30% on O"}]}, "r_pm_per_V": {"r33": -4.16, "r13": 3.67, "r22": 2.63, "r51": 0.92, "r41": 0.41, "r11": -0.15}, "electrons_parts_pm_per_V": {"r33": -2.3, "r13": 0.66, "r22": 1.66, "r51": 0.67, "r41": 0.0, "r11": -0.57}, "ions_parts_pm_per_V": {"r33": -1.86, "r13": 3.01, "r22": 0.97, "r51": 0.25, "r41": 0.41, "r11": 0.42}, "refractive_indices_for_light_polarised": {"across c": 2.098, "along c": 2.075}}, "structure": {"cell": {"a": 5.294, "c": 14.24}, "sites": [["Bi", "3a", 0, 0, 0], ["Mg", "3a", 0, 0, 0.2075], ["Mg", "3a", 0, 0, 0.7069], ["Sc", "3a", 0, 0, 0.4955], ["O", "9b", 0.034, 0.6692, 0.7683], ["O", "9b", 0.0336, 0.3659, 0.2687]], "relaxed_in": "r²SCAN", "starting_structure": "a calculated one from the Alexandria database"}, "ground_state": {"method": "r²SCAN", "program": "dft", "energy_above_hull_meV_per_atom": 5, "magnetic_order": "none"}, "notes_on_the_results": {"notes": ["The electrons' response keeps r²SCAN's own gap, which is about 2.6 eV on its k-mesh, though a mesh can miss the band edges. The cell is clamped, as above its acoustic resonances, so the part that a piezoelectric strain adds is left out.", "The product n³r is largest for about the same light and field as r."]}, "run_times": {"this_property": ["r²SCAN DFPT Raman tensors and χ⁽²⁾ with their ground state (10 atoms, 5×5×5 k-mesh, further k-points of its own for the field's response): 1.7 min on 16 vCPUs (AMD EPYC).", "r²SCAN DFPT Γ-point phonons, permittivity and Born charges with their ground state (10 atoms, 5×5×5 k-mesh, further k-points of its own for the field's response): 22 s on 16 vCPUs (AMD EPYC).", "Together these used 33 vCPU-minutes."]}}